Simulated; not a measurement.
{"formula": "ScZr2Cu3", "space_group": "Cmmm", "property": "relaxed structure and formation energy", "method": {"name": "r²SCAN", "program": "dft", "known_error": "On alloys and other crystals with few anions or none in our tests, it missed measured formation enthalpies by 0.05 eV per atom and volumes by 1.5% on average. Its competing phases and elements may have used any of our builds. Put on one zero, their energies agreed within 0.13 meV per atom in nine of ten, but about one magnetic run in fifty ended in another state."}, "notes": ["A learned potential took the relaxation's first steps, and DFT finished it. No distortion of lower symmetry was looked for, except any that an order of spins or orbitals brings, so the crystal may be unstable against one.", "The hull is built from a list of measured and predicted phases of these elements, in the same method. Most of those were relaxed by a learned potential and then loosely by DFT, which in a few left the potential's cell as it was.", "In our tests the cohesive energies of 22 transition metals missed by 0.4 eV per atom on average, and a compound carries its elements' errors in proportion.", "The states at the Fermi level are averaged over about 0.1 eV.", "A label such as Zr1 counts that element's sites, in the structure's order.", "The formation energy is relative to hcp Sc (ferromagnetic in r²SCAN, unlike the real metal; the moments lower that metal by about 40 meV per Sc atom), ω-Zr (lower in r²SCAN than its usual form) and fcc Cu.", "Our list of phases has no other structure of this formula, so none was compared.", "r²SCAN can give a metal moments that are too large, or that the real one lacks, and can choose the wrong order."], "caution": "Some of these results are doubtful; see the notes after them.", "values": {"formation_energy_eV_per_atom": -0.157, "energy_above_hull_meV_per_atom": 42, "cohesive_energy_eV_per_atom": 4.67, "band_gap_eV": 0.0, "states_at_fermi_level_per_eV_per_atom": 0.71, "unenhanced_sommerfeld_coefficient_mJ_per_K2_per_mol_of_atoms": 1.68, "density_g_per_cm3": 6.73, "volume_Å3_per_atom": 17.19, "magnetic_order": "ferromagnetic", "kind_of_order_is_decided_in_this_method": false, "net_moment_μB_per_formula_unit": 1.55, "dimensions_of_bonding": 3, "is_polar": false, "nearest_neighbours_Å": {"Zr–Cu": 2.74, "Sc–Cu": 2.75}, "neighbours": {"Sc": "8 Cu (2 at 2.75, 2 at 2.76 and 4 at 2.79 Å), 2 Sc at 3.22 Å and 4 Zr (2 at 3.26 and 2 at 3.27 Å)", "Zr1": "8 Cu (4 at 2.74 and 4 at 2.82 Å), 4 Sc at 3.26 Å and 2 Zr at 3.27 Å", "Zr2": "8 Cu (4 at 2.86 and 4 at 2.89 Å) and 6 Zr (4 at 3.22 and 2 at 3.27 Å)", "Zr3": "8 Cu (6 at 2.84 and 2 at 2.86 Å), 4 Zr (2 at 3.22 and 2 at 3.30 Å) and 2 Sc at 3.27 Å", "Cu1": "6 Zr (2 at 2.74, 2 at 2.86 and 2 at 2.89 Å), 2 Sc at 2.76 Å and 5 Cu (1 at 3.01 and 4 at 3.27 Å)", "Cu2": "3 Sc (1 at 2.75 and 2 at 2.79 Å), 5 Zr (1 at 2.82, 3 at 2.84 and 1 at 2.86 Å) and 6 Cu at 3.19 to 3.35 Å"}, "lowest_mixture_of_other_formulas": [{"formula": "Zr7Cu10", "space_group": "Cmce", "share_of_atoms": 0.436, "formation_energy_eV_per_atom": -0.183, "structure_is_from": "the Materials Project"}, {"formula": "ScCu", "space_group": "Pm-3m", "share_of_atoms": 0.333, "formation_energy_eV_per_atom": -0.27, "structure_is_from": "the Materials Project"}, {"formula": "Zr2Cu", "space_group": "I4/mmm", "share_of_atoms": 0.231, "formation_energy_eV_per_atom": -0.128, "structure_is_from": "the Materials Project"}], "energy_above_that_mixture_meV_per_atom": 42}, "structure": {"cell": {"a": 4.589, "b": 13.754, "c": 6.537}, "sites": [["Sc", "4i", 0, 0.332, 0], ["Zr", "2a", 0, 0, 0], ["Zr", "2d", 0, 0, 0.5], ["Zr", "4j", 0, 0.3361, 0.5], ["Cu", "4l", 0, 0.5, 0.2299], ["Cu", "8n", 0, 0.1689, 0.2441]], "relaxed_in": "r²SCAN", "before_relaxation": {"source": "a calculated one from the Alexandria database", "space_group": "Cmmm", "cell": {"a": 4.631, "b": 13.873, "c": 6.534}, "sites": [["Sc", "4i", 0, 0.3324, 0], ["Zr", "2a", 0, 0, 0], ["Zr", "2d", 0, 0, 0.5], ["Zr", "4j", 0, 0.3357, 0.5], ["Cu", "4l", 0, 0.5, 0.236], ["Cu", "8n", 0, 0.1693, 0.2475]]}}, "notes_on_the_results": {"notes": ["The magnetic order is undecided, since the lowest states are too close to rank with confidence."]}, "run_times": {"relaxation_and_ground_state": ["The learned potential PET-MAD, first guess at the structure, which DFT may not use (12 atoms): 12 s on 4 vCPUs (Intel Xeon).", "r²SCAN single point, 6 runs (12 atoms): from 16 s (160 k-points, light settings) to 83 s (160 k-points, spin-polarised, light settings) on 4 vCPUs (Intel Xeon), summing to 3.7 min.", "r²SCAN single point, 13 runs (spin-polarised): from 25 s (24 atoms, 96 k-points, light settings) to 1.8 min (24 atoms, 216 k-points) on 16 vCPUs, summing to 10 min.", "r²SCAN relaxation (12 atoms, 192 k-points, spin-polarised, 5 steps): 36 s on 16 vCPUs (Intel Xeon).", "r²SCAN single point with band energies (12 atoms, 432 k-points, bands at 214 k-points, spin-polarised): 51 s on 16 vCPUs (Intel Xeon).", "Together these used 3.4 vCPU-hours."]}}